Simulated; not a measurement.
{"formula": "VFeRuGa", "space_group": "F-43m", "property": "magnetic ground state among collinear orders", "method": {"name": "r²SCAN", "program": "dft", "known_error": "On metals of V to Ni other than oxides and halides in our tests, it told rightly whether a magnet has a net moment or is an antiferromagnet in 82 of 96, made strong magnets' net moments 14% too large on average, and gave moments to 13 of 22 that have no magnetic order. Its competing phases and elements may have used any of our builds. Put on one zero, their energies agreed within 0.13 meV per atom in nine of ten, but about one magnetic run in fifty ended in another state."}, "notes": ["The moments are spins alone, and a site's is that within a sphere whose radius is about 0.4 of its atom's shortest bond.", "r²SCAN puts the magnetic metals Cr, Fe and Co too low in energy beside many of their compounds, so one that has been made can seem unstable, most of all where that element is among its competing phases.", "Plain r²SCAN's moments in the antiferromagnetic metals that we tested were about right where the measured ones are large, but 1 to 2 μB too high where those are about 2 μB or less. Plain r²SCAN also gives moments, small or large, to many metals that have no magnetic order."], "caution": "Some of these results are doubtful; see the notes after them.", "structure": {"cell": {"a": 5.853}, "sites": [["V", "4a", 0, 0, 0], ["Fe", "4c", 0.25, 0.25, 0.25], ["Ru", "4d", 0.75, 0.75, 0.75], ["Ga", "4b", 0.5, 0.5, 0.5]], "relaxed_in": "r²SCAN", "starting_structure": "a calculated one from the Open Quantum Materials Database"}, "values": {"magnetic_order": "antiferromagnetic", "kind_of_order_is_decided_in_this_method": true, "net_moment_μB_per_formula_unit": 0.0, "site_moments_μB": {"V": [0.14, -0.14], "Fe": [1.05, -1.05], "Ru": [0.03, -0.03]}, "list_of_orders": [{"order": "the ground state's order (spins opposed in half of the Fe–Fe pairs at 4.13 Å)", "energy_meV_per_magnetic_atom": -8.3}, {"order": "spins opposed in 2/3 of the Fe–Fe pairs at 4.13 Å (0.5 μB on Fe)", "energy_meV_per_magnetic_atom": -0.3}, {"order": "no moments", "energy_meV_per_magnetic_atom": 0}]}, "ground_state": {"method": "r²SCAN", "program": "dft", "energy_above_hull_meV_per_atom": 57}, "notes_on_the_results": {"notes": ["By their coarse meshes of k-points, the list's energies can be several meV off.", "Spins are opposed in half of the Fe–Fe pairs at 4.14 Å and in all at 5.85 Å. The spins form alternating (111) layers, 3.4 Å apart. Only some starts reach its moments, and DFT often gives such a metal moments that the real one lacks, so this one's may not be real.", "This is the lowest state found from ten collinear starts. The list's distances and energies, per Fe, are from rougher runs with fewer k-points, on the structure relaxed from parallel spins. With the two compared states relaxed and with the full k-points, this state lies 10.7 meV per Fe below the state without moments."]}}